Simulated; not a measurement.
{"formula": "ScCl3", "space_group": "R-3", "property": "one free layer's structure and bands, and the energy to peel it off the crystal", "method": {"name": "r²SCAN+rVV10, with HSE06 for the gap that is marked so", "program": "dft", "known_error": "In our tests its exfoliation energies lay within the wide scatter of measurements for three crystals and 35% under the one measurement for a fourth, the gaps of 11 monolayers were on average a fifth narrower than tunnelling spectra give on a substrate (which itself narrows them), and the ionisation energies of three dichalcogenides were within 0.15 eV of the usual values on a substrate, so that with the narrow gaps their affinities came out 0.4 to 0.6 eV too large, while wide-gap BN's ionisation energy was 1.5 eV too small. Those tests were all without HSE06."}, "notes": ["The layer's values leave out spin–orbit coupling.", "The shortest contact between the crystal's layers is Cl–Cl.", "The layer was relaxed with about 14 Å of vacuum between its images, keeping its symmetry, and wasn't tested for distortions or unstable vibrations. Its cell is converged to about 0.3% by its stress, with any steps made between relaxations in fixed cells.", "The space group and the ground state are the bulk crystal's, as are the sizes of the errors in the later notes, though their warnings about the method hold for the layer too.", "The remaining notes are on the crystal's structure and ground state.", "The gap of a halide in r²SCAN+rVV10 is typically 25 to 35% too narrow, by our tests."], "caution": "Some of these results are doubtful; see the notes after them.", "structure": {"free_layer": {"layer_group_in_its_standard_setting": "p-31m", "cell": {"a": 6.362, "b": 6.362, "gamma": 120.0}, "columns": ["element", "x", "y", "height_Å"], "atoms": [["Sc", 0.3333, 0.6667, 0.0], ["Sc", 0.6667, 0.3333, 0.0], ["Cl", 0.0, 0.6419, -1.416], ["Cl", 0.3581, 0.3581, -1.416], ["Cl", 0.6419, 0.0, -1.416], ["Cl", 0.0, 0.3581, 1.416], ["Cl", 0.3581, 0.0, 1.416], ["Cl", 0.6419, 0.6419, 1.416]], "relaxed_in": "r²SCAN+rVV10"}, "bulk_crystal": {"cell": {"a": 6.346, "c": 17.579}, "sites": [["Sc", "6c", 0, 0, 0.1665], ["Cl", "18f", -0.0005, 0.3555, 0.5803]], "relaxed_in": "r²SCAN+rVV10", "starting_structure": "a measured one from the Crystallography Open Database"}}, "values": {"exfoliation_energy_meV_per_Å2": 10.9, "exfoliation_energy_meV_per_atom": 48, "layer_band_gap_eV": 4.33, "layer_gap_is_direct": true, "layer_valence_top_at": "M", "layer_conduction_bottom_at": "M", "layer_band_gap_hse06_eV": 5.41, "layer_ionisation_energy_eV": 8.54, "layer_electron_affinity_eV": 4.22, "layer_magnetic_order": "none", "layer_thickness_between_outermost_nuclei_Å": 2.83, "layer_strain_when_freed_percent": 0.3, "layer_spacing_in_the_crystal_Å": 5.86, "shortest_contact_between_layers_Å": 3.66}, "ground_state": {"method": "r²SCAN+rVV10", "program": "dft", "energy_above_hull_meV_per_atom": 0, "magnetic_order": "none"}, "notes_on_the_results": {"notes": ["Where the edges lie is less sure than the gap, since other valleys may come close.", "In HSE06, by the DFT code, at the same positions and without spin–orbit coupling, the layer's gap is 5.41 eV, direct or nearly so. The crystal's gap in HSE06 is 5.16 eV."]}, "run_times": {"this_property": ["r²SCAN+rVV10 single point, 7 runs (8 atoms): from 7 s to 12 s (both of those: 80 k-points) on 4 vCPUs (AMD EPYC), summing to 63 s.", "r²SCAN+rVV10 relaxation in a fixed cell, 3 runs (8 atoms, 16 k-points, cell with vacuum): from 6 s (3 steps) to 15 s (5 steps) on 4 vCPUs (AMD EPYC), summing to 29 s.", "r²SCAN+rVV10 single point with band energies, 2 runs (8 atoms, 16 k-points, cell with vacuum): 9 s (bands at 16 k-points) and 11 s (bands at 18 k-points) on 4 vCPUs (AMD EPYC).", "HSE06 single point with band energies, 2 runs (8 atoms): 11 s (3×3×3 k-mesh, bands at 5 k-points) and 14 s (12 k-points, bands at 2 k-points, cell with vacuum) on 16 vCPUs (AMD EPYC).", "Together these used 14 vCPU-minutes."]}}